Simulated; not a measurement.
{"material": "amorphous Ta₀.₆Ga₀.₄O₂.₁ on 4H-SiC", "family": "amorphous insulators on GaN and silicon carbide", "design": {"channel": "4H-SiC", "host": "Ta", "guest": "Ga", "share": 0.4, "nitrogen": 0}, "what": "band alignment of amorphous Ta₀.₆Ga₀.₄O₂.₁ on 4H-SiC(0001)", "method": "The line-up is the mean of 10 stacks in r²SCAN, and the insulator's edges are the median of 6 vibrating cells in dielectric-dependent PBE0. All were quenched with the learned potential PET-MAD. The channel's edges are HSE06's, with spin–orbit coupling. The code is our DFT code, but for the channel's lattice and spin–orbit shift and the permittivity, which are VASP's. The interfaces are abrupt, with no interlayer. A stack has a gap if r²SCAN gives it over 0.3 eV at its one k-point. The others are averaged in, and the barriers are unsound if they are the majority. The optical permittivity is from r²SCAN in VASP.", "check_against_measurements": {"summary": "Barriers for holes were compared with 18 photoemission values from three groups, mostly of simple oxides on GaN. A change of insulator within one group's values was 0.63 eV off, against 1.03 eV for predicting no change, but among the metal oxides alone it was hardly better than predicting no change. Barriers for electrons failed the same check (1.6 eV off, no better than no change), and oxynitrides, the interface's own dipole and the other properties are unchecked.", "properties": {"barrier for holes": {"bar": "missed, with an error in a change of 0.63 eV, where 0.5 was allowed and predicting no change gives 1.03", "least_change_taken_as_resolved": "0.65 eV"}}, "failed": {"barrier for electrons": "an error in a change of 1.63 eV, against a bar of 0.50 and 1.60 for predicting no change"}}, "known_limit": "Against 12 measured cases on GaN and SiC, ten of this method's conduction edges were within about 0.8 eV, as often high as low. MgO's was about 3 eV too low, and that of an oxide of Al and Ti 1.5 eV too high. So a change in the barrier for electrons between insulators was no better than predicting none.", "caveats": ["By our own rule, a cell is partly crystallised if its cations' strongest Bragg peak is over half a perfect crystal's. Glassy ones have 0.15 to 0.4 of it, and some lie between.", "The hybrid's gaps of these glasses can miss those of real films by about 2 eV either way. Silica's is 9.9 eV against a measured 8.9 (Afanas'ev and Stesmans, 2000), and MgO's barriers on GaN are 2.3 eV for holes and 0.1 for electrons, against a measured 1.2 and 2.8 (Supardan and colleagues, 2019)."], "percent_of_stacks_with_a_gap": 100.0, "channel_gap_ev": 3.137, "values": {"electron_barrier_ev": 0.476, "hole_barrier_ev": 2.445, "insulator_gap_ev": 6.058, "density_g_cm3": 6.001, "optical_permittivity": 3.448}, "standard_errors_of_sampling": {"electron_barrier_ev": 0.124, "hole_barrier_ev": 0.116, "insulator_gap_ev": 0.147, "density_g_cm3": 0.095, "optical_permittivity": 0.071}, "partly_crystallised_but_counted_with_the_rest": {"stacks": "0 of 10", "cells_of_the_glass": "0 of 6"}, "definitions": "The barrier for holes is the channel's valence edge less the insulator's, and that for electrons is the insulator's conduction edge less the channel's. By our own rule, the glass's valence edge passes over one filled level for every 20 anions, which in oxides usually puts it 0.2 to 0.7 eV under the highest, and with nitrogen can put it further. Its conduction edge passes over up to as many empty levels that are spread over fewer than ten atoms.", "run_times": ["r²SCAN and HSE06 on the channel's crystal in our DFT code (8 atoms): 8 s on 16 vCPUs (Intel Xeon).", "melt, quench and vibrations of the glass with PET-MAD, 6 runs (105 atoms): 2,636 to 2,889 s each on 4 vCPUs (AMD EPYC).", "r²SCAN relaxation of the glass in our DFT code, 6 runs (105 atoms): 192 to 932 s each on 16 vCPUs (AMD EPYC, Intel Xeon).", "levels of the glass in our DFT code, once with HSE06 and twice with dielectric-dependent PBE0, 6 runs (105 atoms): 303 to 545 s each on 16 vCPUs (AMD EPYC, Intel Xeon).", "melt and quench of the insulator on the channel with PET-MAD, 10 runs (273 atoms): 771 to 1,525 s each on 16 vCPUs (AMD EPYC, Intel Xeon).", "r²SCAN relaxation of the stack in our DFT code, 10 runs (369 atoms): 169 to 576 s each on 16 vCPUs (AMD EPYC, Intel Xeon)."]}